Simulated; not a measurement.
{"formula": "BaAl2Si2O8", "space_group": "C2/c", "property": "phonon spectrum", "method": {"name": "harmonic phonons by finite displacements in r²SCAN", "program": "The DFT code for the forces and phonopy 4.13 for the interpolation, with our own scripts for the force constants and sums", "known_error": "In our tests of r²SCAN on insulators without moments, the highest optical frequency at Γ, without any longitudinal shift, was typically 1.3% from the measured one (91 crystals) and the entropy at 298 K 1.2% (62), with nine in ten within about 6 and 4%, but one soft polar mode was 30% too low."}, "notes": ["The force constants are from frozen waves at 6 distinct wavevectors, on a superlattice that is at least 17 Å across.", "The LO–TO splitting is from Born charges and ε∞ found by perturbation theory with r²SCAN.", "The optical frequencies at Γ are without the shift of the longitudinal modes.", "The sums over the modes are given whether or not the crystal survives to each temperature, and leave out anharmonicity and thermal expansion.", "An instability between the calculated wavevectors could be missed, as could a weak one to a uniform strain.", "The Debye temperature is that of a Debye spectrum with the same mean frequency, and can lie far from the usual one, which rests on the sound waves.", "The dispersion's lines are in the reciprocal axes of the conventional cell, and run from Γ up to the wave that doubles the primitive cell. A point with * is interpolated, which is least sure for the lowest branches, and can make a real mode imaginary. At ζ = 0 the longitudinal modes have their shift for that direction. Only the lowest and the highest modes are listed, and … stands for the rest.", "Wavevectors q are in the reciprocal axes of the conventional cell.", "The remaining notes are on the crystal's structure and ground state.", "The gap in r²SCAN is typically 20 to 30% too narrow, by our tests."], "structure": {"cell": {"a": 13.31, "b": 13.079, "c": 8.657, "beta": 100.89}, "sites": [["Ba", "8f", 0.1856, 0.25, 0.2173], ["Al", "8f", 0.0768, 0.1273, 0.534], ["Al", "8f", 0.1332, 0.4331, 0.8907], ["Si", "8f", 0.0763, 0.3648, 0.5251], ["Si", "8f", 0.1416, 0.0688, 0.9019], ["O", "8f", 0.0467, 0.3712, 0.9891], ["O", "8f", 0.0557, 0.1192, 0.9897], ["O", "8f", 0.1069, 0.25, 0.4762], ["O", "8f", 0.1175, 0.4356, 0.3967], ["O", "8f", 0.1309, 0.054, 0.402], ["O", "8f", 0.1353, 0.3863, 0.7033], ["O", "8f", 0.1395, 0.1137, 0.7275], ["O", "8f", 0.2496, 0.1123, 0.0028]], "relaxed_in": "r²SCAN", "starting_structure": "a calculated one from the Materials Project"}, "values": {"has_imaginary_modes": false, "highest_frequency_cm-1": 1138, "optical_frequencies_at_gamma_cm-1": [53, 58, 67, 68, 69, 70, 72, 78, 83, 91, 97, 99, 99, 106, 107, 108, 113, 114, 121, 122, 124, 127, 136, 136, 136, 149, 152, 160, 164, 168, 168, 172, 176, 182, 193, 197, 201, 207, 213, 222, 222, 226, 237, 242, 245, 246, 255, 255, 258, 262, 278, 288, 290, 297, 305, 305, 318, 318, 320, 321, 341, 343, 351, 354, 357, 363, 376, 378, 379, 380, 385, 387, 391, 394, 400, 405, 408, 414, 426, 429, 433, 450, 454, 460, 461, 468, 468, 472, 494, 501, 505, 524, 530, 530, 533, 554, 554, 572, 573, 594, 598, 614, 615, 632, 654, 666, 671, 677, 685, 690, 697, 697, 714, 721, 725, 727, 729, 740, 754, 756, 772, 949, 950, 950, 952, 956, 957, 962, 978, 988, 990, 992, 996, 999, 1004, 1006, 1007, 1010, 1020, 1020, 1022, 1027, 1031, 1037, 1041, 1045, 1061, 1065, 1077, 1082, 1084, 1088, 1103], "highest_longitudinal_frequency_at_gamma_cm-1": 1138, "frequencies_at_zone_boundary_cm-1": {"q = (1/2, 1/2, 1/2)": [43, 52, 58, 60, 66, 70, 71, 71, 72, 74, 81, 86, 87, 92, 98, 98, 101, 108, 110, 113, 115, 118, 124, 126, 130, 132, 138, 139, 140, 144, 153, 156, 175, 175, 176, 180, 186, 187, 197, 198, 210, 213, 216, 217, 230, 231, 240, 243, 253, 261, 263, 268, 273, 274, 282, 294, 307, 307, 312, 314, 315, 332, 333, 339, 348, 348, 353, 354, 358, 362, 364, 370, 374, 378, 381, 389, 391, 399, 410, 412, 418, 422, 436, 438, 449, 456, 462, 467, 469, 472, 476, 478, 498, 498, 508, 510, 544, 547, 582, 585, 585, 588, 591, 605, 612, 628, 640, 647, 665, 667, 675, 689, 699, 703, 707, 711, 718, 720, 722, 734, 740, 742, 755, 758, 947, 949, 950, 956, 959, 962, 971, 971, 993, 995, 998, 998, 1001, 1001, 1004, 1005, 1018, 1019, 1020, 1024, 1026, 1027, 1029, 1032, 1064, 1072, 1075, 1079, 1084, 1091, 1112, 1122], "q = (0, 0, 1/2)": [47, 47, 60, 60, 65, 65, 70, 70, 70, 70, 91, 91, 93, 93, 105, 105, 107, 107, 109, 109, 116, 116, 126, 126, 131, 131, 141, 141, 146, 146, 153, 153, 167, 167, 181, 181, 192, 192, 195, 195, 205, 205, 214, 214, 224, 224, 244, 244, 248, 248, 262, 262, 284, 284, 287, 287, 304, 304, 310, 310, 328, 328, 337, 337, 345, 345, 352, 352, 361, 361, 374, 374, 378, 378, 388, 388, 401, 401, 405, 405, 420, 420, 428, 428, 449, 449, 466, 466, 473, 473, 490, 490, 499, 499, 509, 509, 546, 546, 565, 565, 586, 586, 606, 606, 620, 620, 632, 632, 669, 669, 691, 691, 699, 699, 711, 711, 720, 720, 725, 725, 738, 738, 762, 762, 949, 949, 955, 955, 960, 960, 968, 968, 989, 989, 996, 996, 1004, 1004, 1006, 1006, 1017, 1017, 1018, 1018, 1026, 1026, 1032, 1032, 1069, 1069, 1077, 1077, 1086, 1086, 1122, 1122], "q = (1, 0, 0)": [49, 55, 58, 61, 65, 65, 67, 71, 74, 74, 86, 87, 88, 95, 97, 97, 99, 99, 106, 107, 116, 119, 119, 124, 130, 133, 136, 138, 141, 143, 149, 152, 163, 172, 176, 180, 183, 189, 197, 208, 216, 216, 220, 226, 226, 232, 242, 244, 246, 249, 256, 258, 282, 287, 287, 297, 301, 304, 315, 319, 327, 329, 332, 339, 339, 339, 349, 351, 360, 363, 368, 370, 379, 380, 392, 392, 396, 402, 406, 410, 420, 423, 426, 443, 451, 453, 458, 462, 464, 470, 473, 497, 506, 510, 512, 524, 541, 544, 545, 573, 577, 581, 599, 607, 617, 630, 642, 643, 652, 656, 680, 680, 694, 699, 712, 714, 723, 726, 735, 737, 741, 746, 750, 766, 947, 948, 949, 957, 957, 964, 975, 982, 993, 996, 998, 999, 1000, 1001, 1006, 1007, 1016, 1021, 1023, 1027, 1027, 1035, 1038, 1041, 1042, 1047, 1071, 1077, 1085, 1098, 1107, 1112], "q = (1/2, 1/2, 0)": [49, 50, 60, 60, 62, 62, 67, 70, 78, 78, 80, 83, 97, 100, 103, 105, 108, 111, 112, 114, 116, 118, 120, 121, 125, 127, 136, 143, 144, 148, 148, 150, 154, 156, 175, 175, 183, 183, 200, 202, 210, 214, 221, 225, 230, 232, 240, 245, 247, 254, 263, 264, 274, 278, 289, 296, 300, 302, 312, 313, 316, 331, 332, 338, 346, 348, 352, 359, 364, 366, 370, 373, 381, 388, 390, 394, 400, 405, 406, 408, 419, 423, 426, 435, 459, 460, 461, 463, 464, 469, 470, 495, 501, 504, 510, 533, 534, 544, 546, 557, 572, 572, 605, 610, 621, 623, 638, 640, 666, 670, 676, 682, 691, 692, 705, 709, 720, 728, 737, 737, 744, 748, 753, 765, 947, 949, 954, 956, 956, 958, 977, 986, 992, 993, 997, 1000, 1001, 1004, 1007, 1008, 1017, 1020, 1022, 1024, 1030, 1033, 1041, 1043, 1052, 1054, 1069, 1080, 1081, 1094, 1103, 1104], "q = (1, 0, 1/2)": [59, 59, 63, 63, 68, 68, 69, 69, 89, 89, 96, 96, 103, 103, 105, 105, 108, 108, 109, 109, 119, 119, 124, 124, 126, 126, 131, 131, 136, 136, 151, 151, 161, 161, 170, 170, 177, 177, 196, 196, 202, 202, 213, 213, 240, 240, 247, 247, 253, 253, 270, 270, 281, 281, 295, 295, 308, 308, 315, 315, 325, 325, 335, 335, 339, 339, 353, 353, 362, 362, 368, 368, 376, 376, 384, 384, 400, 400, 407, 407, 421, 421, 430, 430, 448, 448, 458, 458, 471, 471, 481, 481, 500, 500, 505, 505, 565, 565, 578, 578, 588, 588, 594, 594, 628, 628, 634, 634, 671, 671, 682, 682, 698, 698, 709, 709, 715, 715, 734, 734, 740, 740, 756, 756, 946, 946, 957, 957, 960, 960, 970, 970, 991, 991, 998, 998, 999, 999, 1007, 1007, 1020, 1020, 1022, 1022, 1027, 1027, 1031, 1031, 1066, 1066, 1076, 1076, 1096, 1096, 1110, 1110]}, "dispersion_cm-1": {"(ζ, 0, 0)": {"ζ = 0": [0, 0, 0, 53, 59, 67, 68, 70, 72, 78, 83, 90, 91, 97, 99, 99, 106, "…", 1082, 1084, 1088, 1102, 1103], "ζ = 1/2*": [34, 41, 58, 61, 62, 65, 69, 70, 74, 79, 80, 90, 97, 99, 101, "…", 1079, 1085, 1094, 1105, 1107], "ζ = 1": [49, 55, 58, 61, 65, 65, 67, 71, 73, 74, 86, 87, 88, 95, 97, "…", 1077, 1085, 1098, 1107, 1112]}, "(0, ζ, 0)": {"ζ = 0": [0, 0, 0, 53, 58, 67, 68, 69, 70, 73, 78, 83, 94, 98, 99, 99, 106, "…", 1077, 1082, 1084, 1103, 1108], "ζ = 1/2*": [28, 35, 54, 65, 65, 67, 67, 70, 72, 74, 82, 86, 91, 96, 98, "…", 1077, 1085, 1095, 1101, 1110], "ζ = 1": [49, 55, 58, 61, 65, 65, 67, 71, 73, 74, 86, 87, 88, 95, 97, "…", 1077, 1085, 1098, 1107, 1112]}, "(0, 0, ζ)": {"ζ = 0": [0, 0, 0, 53, 59, 67, 68, 70, 72, 74, 78, 83, 91, 97, 99, 99, 106, "…", 1082, 1084, 1088, 1103, 1134], "ζ = 1/4*": [30, 35, 54, 55, 59, 65, 69, 69, 72, 79, 80, 87, 90, 93, 98, "…", 1077, 1080, 1091, 1110, 1130], "ζ = 1/2": [47, 47, 60, 60, 65, 65, 70, 70, 70, 70, 91, 91, 93, 93, 105, 105, 107, 107, 109, 109, 116, 116, 126, 126, 131, 131, 141, 141, 146, 146, "…", 1032, 1032, 1069, 1069, 1077, 1077, 1086, 1086, 1122, 1122]}}, "density_of_states": {"bin_width_cm-1": 100, "percent_of_modes": [10, 16, 11, 13, 10, 6, 7, 7, 0, 8, 12, 1]}, "mean_frequency_cm-1": 486, "mean_frequency_by_element_cm-1": {"Ba": 87, "Al": 494, "Si": 602, "O": 505}, "debye_temperature_of_the_mean_frequency_K": 932, "widest_gap_cm-1": 173, "branch_groups": [{"branches": 124, "range_cm-1": [0, 773], "kinetic_energy_percent": {"O": 58, "Al": 18, "Si": 14}}, {"branches": 32, "range_cm-1": [946, 1138], "kinetic_energy_percent": {"O": 75, "Si": 21}}], "zero_point_energy_meV_per_atom": 90.3, "vibrational_free_energy_meV_per_atom": {"50 K": 90, "100 K": 88, "200 K": 80, "298 K": 65, "600 K": -10, "1000 K": -163}, "vibrational_entropy_J_per_K_mol_atoms": {"50 K": 1.5, "100 K": 4.8, "200 K": 11.4, "298 K": 17.1, "600 K": 30.5, "1000 K": 42.1}, "isochoric_heat_capacity_J_per_K_mol_atoms": {"50 K": 3.0, "100 K": 6.8, "200 K": 12.4, "298 K": 16.2, "600 K": 21.6, "1000 K": 23.6}, "isochoric_specific_heat_at_298_K_J_per_g_K": 0.56, "mean_on_site_force_constant_N_per_m": {"Ba": 80, "Al": 482, "Si": 773, "O": 345}, "rms_displacement_along_one_axis_at_298_K_Å": {"Ba": 0.102, "Al": 0.076, "Si": 0.075, "O": 0.105}, "rms_displacement_along_one_axis_at_0_K_Å": {"Ba": 0.04, "Al": 0.044, "Si": 0.042, "O": 0.061}, "rms_displacement_by_axis_at_298_K_Å": {"Ba": {"a": 0.103, "b": 0.109, "c": 0.088}, "Al": {"a": 0.075, "b": 0.077, "c": 0.076}, "Si": {"a": 0.075, "b": 0.076, "c": 0.074}, "O": {"a": 0.106, "b": 0.106, "c": 0.102}}}, "measured": ["Measured on BaAl2Si2O8 (phase not stated): standard entropy 236.8 J/(mol K) (298 K).", "Measured on BaAl2Si2O8 (phase not stated): standard entropy 236.8 J/(mol K), or 18.22 J/(K·mol of atoms) (298 K)."], "ground_state": {"method": "r²SCAN", "program": "dft", "energy_above_hull_meV_per_atom": 0, "magnetic_order": "none"}, "notes_on_the_results": {"notes": ["The zone's boundary is listed only where a wave doubles the cell. The softest mode there has 70% of its kinetic energy on Ba and 20% on O. Ba moves furthest."]}, "run_times": {"this_property": ["r²SCAN single point, 352 runs: from 15 s (52 atoms, 16 k-points) to 92 s (104 atoms, 8 k-points) on 16 vCPUs (Intel Xeon), summing to 3.8 h.", "r²SCAN DFPT permittivity and Born charges with their ground state (52 atoms, 18 k-points, further k-points of its own for the field's response): 77 s on 16 vCPUs (Intel Xeon).", "phonopy, phonon spectrum and thermal properties from given force constants (52 atoms): 16 s on 4 vCPUs (AMD EPYC).", "phonopy, phonon density of states from given force constants (52 atoms): 6 s on 4 vCPUs (AMD EPYC).", "phonopy, phonon dispersion from given force constants (52 atoms): 3 s on 4 vCPUs (AMD EPYC).", "Together these used 61 vCPU-hours."]}}